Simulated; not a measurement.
{"subject": "A step of wet etching: the Hf–O bond of Hf(OH)₃–OHf(OH)₃, attacked in water by OH⁻, with no further water molecules", "context": "The cluster is a free molecule that stands for one site of HfO₂, with no lattice to hold it. A metal starts with at most four neighbours here, fewer than it has in many solids, and so may react far more easily than its film. Its levels include its uptake of water, which is taken to be fast, so they aren't like for like with a nonmetal's. It can take up only the case's own few waters, which it shares with any second metal, so it may still have too few. The etchant is met in TMAH, KOH and ammonia baths. Clusters and etchants are crossed systematically, so this needn't be a workable etch, and one step's rate isn't a film's etch rate.", "cluster_smiles": "[OH][Hf]([OH])([OH])[O:2][Hf:1]([OH])([OH])[OH]", "etchant_smiles": "[OH-:3]", "numbered_atoms": "1 is the centre, 2 leaves it, and 3 or an atom like it attacks. Protons on N, O, S and halogens are free to move, so the names are of the starting forms.", "total_charge": -1, "method": {"search": "A learned potential (OrbMol-v2), with a correction for the solvent that we fitted to DFT, searched at random for the complexes, intermediates and saddles, with protons passing directly or by way of the other molecules. It kept only paths on which the named etchant breaks the named bond, though a water may bind the centre too, and which leave the cluster's other bonds whole. So an attack by another of the molecules, on another bond or on a capping group may be faster. It also left out structures with a further bridge to a metal, which can be much lower. Most of that search ran on a quicker network that we taught to copy the potential, which then refined the lowest. A second search tried more of the waters on each metal, and other ways of sharing them and their protons, at the minima and saddles of the likelier paths, and a third did so again at those that then seemed to decide the barrier. DFT converged those that seemed clearly lower, and ωB97M-V chose among them. B3LYP-D4 binds each of a metal's ligands about 10 kJ/mol more weakly than ωB97M-V. That, and its liking for H₃O⁺, were then allowed for in choosing those forms, the paths and the side wells. All structures are closed shells, so no path by way of radicals, or of the solid's own electrons and holes, was searched.", "structures_and_vibrations": "B3LYP-D4 in PySCF, in a C-PCM continuum of water with SMD's radii (but at least 2 Å for metals), then converged the lowest candidates, followed each saddle downhill to both its ends by relaxations in short steps, and gave the vibrations, by differences of its forces. Its basis is def2-SVP on H to F, and def2-TZVP on heavier atoms without the main groups' f functions, with diffuse functions on N, chalcogens and halogens. Every structure, vibration and energy here is from DFT or beyond. ", "energies": "Final energies are single points by PySCF, in the def2-TZVPD basis with density fitting, in SMD's continuum of water at 25 °C, with SMD18's radii for Br and I and at least 2 Å for each metal. Elements past Kr have def2's scalar-relativistic core potentials, and there is no other relativity, no spin–orbit coupling and no counterpoise correction. The second continuum is C-PCM, with 1.2 times the van der Waals radii (1.32 Å for H, and at least 2.4 Å for metals) and no surface tensions. The values in a vacuum are on the same structures. There most ions with two or more negative charges don't bind their last electrons, which only the basis holds in. CCSD(T) is a composite estimate of its basis limit in a vacuum, with ωB97M-V's solvation energy added: Hartree–Fock in quadruple zeta, MP2's correlation extrapolated from triple and quadruple zeta (both by PySCF), and Psi4's DLPNO-CCSD(T) less its local MP2 in triple zeta, with its normal cut-offs, but for a tight one on pairs and looser ones on triples. The bases are jun-cc-pV(n+d)Z for H, B to F and Al to Cl, cc-pwCVnZ for the d block, and aug-cc-pwCVnZ less its highest diffuse shell for the heavier p block, with core potentials from Cu on. The d block's outer cores and the heavier p block's d shells are correlated, and other cores are frozen. On 14 small reactions of ours, the local approximation was 0.014 eV (0.6% of their mean size) from canonical CCSD(T) on average, and at most 0.04 eV (3%), and bound every complex a little too weakly.", "charges_and_bond_orders": "Charges, Wiberg's bond orders (both in intrinsic atomic orbitals) and frontier levels are ωB97M-V's in SMD. Atoms are numbered by their lines in that point's own structure, and angles are in degrees.", "free_energies": "A free energy adds to each method's energy the zero-point and thermal terms of a rigid rotor and harmonic oscillator, with Grimme's free-rotor entropy for soft modes, at 1 mol/L. Each state is the lowest arrangement that was found for it, with no symmetry number or entropy of conformers, so values are for one bond. Changes of conformer and of hydrogen bonds, the moves of protons away from an intermediate's centre or within the reactants' and products' complexes, and a metal's uptake of water are all taken to be fast.", "barriers_and_rates": "The barrier is the largest rise in free energy along the path, from the separate reactants, their complex, or any intermediate that is reached before that rise's top. B3LYP-D4, with estimated thermal terms, judges which minima off the path are so reached. But where such a minimum seemed deep enough to raise the barrier, and its way in lay within about 30 kJ/mol of that top, ωB97M-V at 25 °C settles it for all methods. Every method's barrier is along the path that is lowest by ωB97M-V, which needn't be its own lowest. Rates are Eyring's, with no tunnelling or recrossing. The continuum is that of pure water at 25 °C at every temperature, which is a rough stand-in for a hot or concentrated bath, and its own entropy is counted in the energy. Bringing molecules together costs a gas's entropy here, so a barrier from the separate reactants probably grows too fast with temperature, by roughly 15 kJ/mol in 100 K, and these rates give no reliable activation energy."}, "known_errors": "These calculations missed their check against measurements, in every method. On 31 measured rates of molecules in water, ωB97M-V's barriers are 13 kJ/mol (17%) off on average, which is over a hundredfold in rate. It orders 49 of 53 clearly different pairs of molecules' rates rightly, but its differences are about as far off as the measured ones are large. Against 19 etch rates of Si, Ge and their compounds, each taken as one site's barrier, it's 27 kJ/mol (30%) off, and orders only 16 of 21 clear pairs rightly, so it doesn't predict selectivities. Its 22 activation energies are 30 kJ/mol (51%) too low on average. No molecule tested an oxidation, fluoride's attack on Si, or any bond of Si or Ge but Si–O, and nothing tested HfO₂, ZrO₂, a low-k film or any III–V compound but AlN. For metals, ωB97M-V's barriers are 15 kJ/mol (29%) too low on average for eight exchanges on dissolved Al and Ga. Against nine etch rates of metals' oxides they are 44 (54%) too low, and order only 8 of 14 clear pairs rightly. The continuum alone hydrates a small ion too weakly, so with few waters the separate reactants lie too high, by tens of kJ/mol where there are none, and the levels above them are too low. The barrier can still be much higher, with so little water to carry a proton or hydrate the group that leaves. Water's own path also runs in such a bath, so a barrier above water's doesn't mean that this etchant slows the step. In our own tests, three new searches in place of the one, with an earlier and less thorough way of following them up, moved 102 barriers by 4 kJ/mol (6%) on average, 13 of them by over 10, and by at most 26. Converging and vibrating the structures again in a triple-zeta basis on every atom moved 21 smaller cases' barriers by 1.2 kJ/mol (1.4%) on average, and by at most 4. The forces leave out the grid's response. Adding it, on a finer grid, moved 34 structures' free energies by 0.3 kJ/mol on average (0.4% of a typical barrier), and by at most 3.", "separate_reactants": {"about": "The zero of every level is the cluster alone at 1 mol/L, and the etchant together with its waters at 1 mol/L, each in the continuum. Its metal has taken up no more water there, so the other levels include any that it then binds.", "cluster": {"centre": "Hf6", "centre's_charge": 1.86, "centre's_neighbours": [{"atoms": "Hf6–O5", "group": "O(Hf), which leaves", "length_ang": 1.968, "bond_order": 0.92, "charge": -0.86, "hydrogen_bonds_accepted": 0}, {"atoms": "Hf6–O7", "group": "OH", "length_ang": 1.984, "bond_order": 0.88, "charge": -0.87, "hydrogen_bonds_accepted": 0, "angle_from_the_leaving_atom": 113}, {"atoms": "Hf6–O8", "group": "OH", "length_ang": 2.009, "bond_order": 0.8, "charge": -0.87, "hydrogen_bonds_accepted": 1, "angle_from_the_leaving_atom": 103}, {"atoms": "Hf6–O9", "group": "OH", "length_ang": 1.998, "bond_order": 0.85, "charge": -0.88, "hydrogen_bonds_accepted": 0, "angle_from_the_leaving_atom": 109}], "highest_filled_eV": -10.87, "lowest_empty_eV": 0.514}, "etchant_with_its_waters": {"molecules": "OH⁻", "highest_filled_eV": -9.125}}, "mechanism": "hydrolysis, in which the metal's uptake of water isn't counted as a step of its own", "lowest_path_found": [{"point": "the reactants' complex", "molecules": "Hf₂H₇O₈⁻", "free_energy_at_25_C_kJ_per_mol": {"ωB97M-V": -97.0, "PBE0-D3(BJ)": -91.0, "r²SCAN-D4": -100.9, "LC-ωPBE-D3(BJ)": -92.5, "ωB97M-V in C-PCM": -151.9}, "energy_without_thermal_terms_by_ωB97M-V_kJ_per_mol": -140.5, "centre": "Hf6", "centre's_charge": 1.73, "centre's_neighbours": [{"atoms": "Hf6–O5", "group": "O(Hf), which leaves", "length_ang": 2.023, "bond_order": 0.78, "charge": -0.88, "hydrogen_bonds_accepted": 0}, {"atoms": "Hf6–O7", "group": "OH", "length_ang": 2.053, "bond_order": 0.73, "charge": -0.93, "hydrogen_bonds_accepted": 0, "angle_from_the_leaving_atom": 120}, {"atoms": "Hf6–O8", "group": "OH", "length_ang": 2.067, "bond_order": 0.72, "charge": -0.93, "hydrogen_bonds_accepted": 0, "angle_from_the_leaving_atom": 93}, {"atoms": "Hf6–O9", "group": "OH", "length_ang": 2.105, "bond_order": 0.63, "charge": -0.9, "hydrogen_bonds_accepted": 1, "angle_from_the_leaving_atom": 90}, {"atoms": "Hf6–O10", "group": "OH", "length_ang": 2.054, "bond_order": 0.73, "charge": -0.93, "hydrogen_bonds_accepted": 0, "angle_from_the_leaving_atom": 120}], "imaginary_modes_counted_as_real_per_cm": ["27i"]}, {"point": "saddle 1", "what": "Between the two ends of its descents, Hf6–O5 breaks.", "unstable_mode_per_cm": "101i", "that_mode_mostly_changes": ["O5–Hf6"], "free_energy_at_25_C_kJ_per_mol": {"ωB97M-V": 2.7, "PBE0-D3(BJ)": -2.5, "r²SCAN-D4": -11.3, "LC-ωPBE-D3(BJ)": 7.7, "ωB97M-V in C-PCM": -39.6}, "energy_without_thermal_terms_by_ωB97M-V_kJ_per_mol": -53.3, "centre": "Hf6", "centre's_charge": 1.81, "centre's_neighbours": [{"atoms": "Hf6–O5", "group": "O(Hf), which leaves", "length_ang": 3.129, "bond_order": 0.08, "charge": -0.96, "hydrogen_bonds_accepted": 1}, {"atoms": "Hf6–O7", "group": "OH", "length_ang": 1.992, "bond_order": 0.86, "charge": -0.91, "hydrogen_bonds_accepted": 0, "angle_from_the_leaving_atom": 81}, {"atoms": "Hf6–O8", "group": "OH", "length_ang": 1.998, "bond_order": 0.89, "charge": -0.86, "hydrogen_bonds_accepted": 0, "angle_from_the_leaving_atom": 163}, {"atoms": "Hf6–O9", "group": "OH", "length_ang": 1.983, "bond_order": 0.88, "charge": -0.9, "hydrogen_bonds_accepted": 0, "angle_from_the_leaving_atom": 82}, {"atoms": "Hf6–O10", "group": "OH", "length_ang": 2.009, "bond_order": 0.81, "charge": -0.95, "hydrogen_bonds_accepted": 0, "angle_from_the_leaving_atom": 57}]}, {"point": "the products' complex", "molecules": "HfH₃O₄⁻ + HfH₄O₄", "free_energy_at_25_C_kJ_per_mol": {"ωB97M-V": 0.7, "PBE0-D3(BJ)": -9.6, "r²SCAN-D4": -15.3, "LC-ωPBE-D3(BJ)": 3.3, "ωB97M-V in C-PCM": -30.2}, "energy_without_thermal_terms_by_ωB97M-V_kJ_per_mol": -52.7, "centre": "Hf6", "centre's_charge": 1.84, "centre's_neighbours": [{"atoms": "Hf6–O5", "group": "O(Hf), which leaves", "length_ang": 3.825, "bond_order": 0, "charge": -1.0, "hydrogen_bonds_accepted": 1}, {"atoms": "Hf6–O7", "group": "OH", "length_ang": 2.008, "bond_order": 0.86, "charge": -0.87, "hydrogen_bonds_accepted": 0}, {"atoms": "Hf6–O8", "group": "OH", "length_ang": 1.973, "bond_order": 0.91, "charge": -0.92, "hydrogen_bonds_accepted": 0}, {"atoms": "Hf6–O9", "group": "OH", "length_ang": 1.992, "bond_order": 0.86, "charge": -0.91, "hydrogen_bonds_accepted": 0}, {"atoms": "Hf6–O10", "group": "OH", "length_ang": 1.992, "bond_order": 0.86, "charge": -0.91, "hydrogen_bonds_accepted": 0}]}], "barrier": {"at_25_C_kJ_per_mol": {"ωB97M-V": 99.7, "PBE0-D3(BJ)": 88.5, "r²SCAN-D4": 89.5, "LC-ωPBE-D3(BJ)": 100.2, "ωB97M-V in C-PCM": 121.7}, "range_over_the_methods_kJ_per_mol": 33.2, "that_range_as_percent_of_ωB97M-V's_barrier": 33, "by_ωB97M-V_it_runs": "from the reactants' complex to saddle 1", "its_parts_by_ωB97M-V_kJ_per_mol": {"energy_in_a_vacuum": 112.9, "the_continuum": -25.7, "zero_point_energy": 5.2, "thermal_enthalpy": -6.0, "minus_T_times_entropy": 13.3}, "the_same_rise_by_the_structures'_B3LYP-D4_kJ_per_mol": 88.9}, "rates": [{"celsius": 25, "barrier_by_ωB97M-V_kJ_per_mol": 99.7, "log10_of_the_rate_per_second_with_1_mol_per_L_of_etchant": {"ωB97M-V": -4.7, "PBE0-D3(BJ)": -2.7, "r²SCAN-D4": -2.9, "LC-ωPBE-D3(BJ)": -4.8, "ωB97M-V in C-PCM": -8.5}}, {"celsius": 80, "barrier_by_ωB97M-V_kJ_per_mol": 101.8, "log10_of_the_rate_per_second_with_1_mol_per_L_of_etchant": {"ωB97M-V": -2.2, "PBE0-D3(BJ)": -0.5, "r²SCAN-D4": -0.7, "LC-ωPBE-D3(BJ)": -2.3, "ωB97M-V in C-PCM": -5.4}}], "net_reaction": {"about": "That bond's reaction with the neutral reagent, between separate molecules in the continuum with no explicit water, each at 1 mol/L but for water, which is pure. Against eight measured equilibria, ωB97M-V's net reactions are 28 kJ/mol (109%) too favourable for the four in which HF replaces a borate's OH, and 6 (47%) off on average for the rest.", "smiles": "O + [OH][Hf]([OH])([OH])[O][Hf]([OH])([OH])[OH] >> [OH][Hf]([OH])([OH])[OH] + [OH][Hf]([OH])([OH])[OH]", "free_energy_at_25_C_kJ_per_mol": {"ωB97M-V": 4.7, "PBE0-D3(BJ)": 6.4, "r²SCAN-D4": 6.4, "LC-ωPBE-D3(BJ)": 4.1, "CCSD(T)": 12.6, "ωB97M-V in C-PCM": 1.8}, "energy_without_thermal_terms_by_ωB97M-V_kJ_per_mol": 36.6}, "starts_in_the_search": 10158, "series": ["M(OH)₃–OM(OH)₃, in which what changes is the element M", "Hf(OH)₃ bound to a metal through O, in which what changes is the group that leaves", "Hf(OH)₃–OHf(OH)₃ with each etchant"], "structures_ang": {"the separate cluster": ["O -1.800 1.002 2.934", "Hf -0.548 -0.175 1.911", "O -1.511 -1.560 0.855", "O 0.728 -0.978 3.224", "O 0.408 0.819 0.498", "Hf 0.603 0.547 -1.441", "O 2.437 0.015 -1.981", "O -0.698 -0.933 -1.832", "O 0.066 2.229 -2.377", "H -2.575 1.449 2.565", "H -1.360 -1.530 -0.115", "H 1.362 -1.684 3.034", "H 3.184 -0.222 -1.414", "H -0.691 -1.492 -2.621", "H 0.396 2.512 -3.241"], "the reactants' complex": ["O 0.365 -1.277 2.311", "Hf -1.000 -1.869 0.983", "O -0.642 -3.751 0.375", "O -2.842 -1.818 1.786", "O -0.734 -0.547 -0.428", "Hf 0.405 1.068 -0.858", "O 2.217 0.813 -1.789", "O -0.465 1.319 -2.716", "O 1.347 0.916 1.019", "O -0.200 2.944 -0.278", "H 0.829 -0.460 1.984", "H 0.092 -4.016 -0.198", "H -3.365 -1.018 1.931", "H 2.996 0.665 -1.234", "H -0.293 2.024 -3.353", "H 1.999 1.536 1.371", "H -0.710 3.473 -0.907"], "saddle 1": ["O 0.840 2.197 -0.269", "Hf 0.148 1.257 1.414", "O 0.611 2.255 3.117", "O -1.846 0.809 1.303", "O 0.981 -0.417 1.363", "Hf -0.011 -1.615 -1.353", "O -1.783 -1.303 -0.498", "O -0.352 -2.853 -2.883", "O 0.766 0.074 -2.044", "O 1.250 -2.593 -0.132", "H 0.510 3.072 -0.518", "H 1.198 1.916 3.806", "H -2.508 1.512 1.227", "H -1.911 -0.572 0.151", "H -0.066 -2.696 -3.794", "H 0.827 0.896 -1.501", "H 1.348 -1.937 0.612"], "the products' complex": ["O -1.271 0.434 -1.807", "Hf 0.364 -0.804 -1.743", "O 0.165 -2.222 -0.276", "O 0.725 -1.644 -3.546", "O 1.800 0.280 -1.213", "Hf -0.176 1.041 1.973", "O -0.484 1.912 3.755", "O 1.538 1.504 1.113", "O -1.630 1.546 0.708", "O -0.220 -0.943 2.152", "H -2.095 0.096 -2.188", "H -0.448 -2.958 -0.416", "H 1.519 -1.472 -4.071", "H 0.169 2.444 4.231", "H 1.705 1.069 0.215", "H -1.574 1.189 -0.213", "H -0.086 -1.472 1.327"]}, "run_times": ["search by a learned potential (OrbMol-v2) plus a model of solvation, 4 runs (15 to 17 atoms): 150 to 747 s each on 16 vCPUs (AMD EPYC, Intel Xeon).", "convergence of saddles, with the descents to their ends, by B3LYP-D4 in C-PCM water, in PySCF (17 atoms): 860 s on 8 vCPUs (AMD EPYC).", "relaxation of the lowest candidates by B3LYP-D4 in C-PCM water, in PySCF, 3 runs (15 to 17 atoms): 326 to 443 s each on 8 vCPUs (AMD EPYC).", "vibrations by B3LYP-D4 in C-PCM water, in PySCF, 4 runs (15 to 17 atoms): 311 to 397 s each on 16 vCPUs (AMD EPYC).", "def2-TZVPD single points in PySCF, in four functionals in SMD water, and in ωB97M-V also in C-PCM and a vacuum, 7 runs (2 to 17 atoms): 11 to 615 s each on 4 vCPUs (AMD EPYC, Intel Xeon).", "search by a learned potential (OrbMol-v2) plus a model of solvation, 3 runs (2 to 9 atoms): 10 to 290 s each on 4 vCPUs (AMD EPYC).", "relaxation of the lowest candidates by B3LYP-D4 in C-PCM water, in PySCF, 3 runs (2 to 9 atoms): 13 to 189 s each on 4 vCPUs (AMD EPYC).", "vibrations by B3LYP-D4 in C-PCM water, in PySCF, 3 runs (2 to 9 atoms): 4 to 174 s each on 4 vCPUs (AMD EPYC)."]}